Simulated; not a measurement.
{"property": "adsorption energy", "adsorbate": "PCl3", "adsorbate_name": "phosphorus trichloride", "adsorbate_formula": "Cl3P", "surface": "α-cristobalite SiO₂(101) with 4.9 single silanols per nm²", "series": ["Adsorption of compounds of P on α-cristobalite SiO₂(101) with 4.9 single silanols per nm², changing the ligands", "Adsorption of the compounds MCl3 on α-cristobalite SiO₂(101) with 4.9 single silanols per nm², changing the central atom M", "Adsorption of PCl3 on hydroxylated crystalline oxides, changing the oxide", "Adsorption of PCl3 on hydroxylated SiO₂, changing its form and face", "Adsorption of PCl3 on the metals, nitrides and oxides that meet in selective deposition, changing the surface"], "definition": "The energy of the slab with one adsorbate, less those of the relaxed clean slab and the free adsorbate, so that a negative one means binding. It has no zero-point, thermal or spin–orbit term.", "method": "Plane-wave PAW DFT, with a dipole correction and Gaussian smearing of 0.01 eV, extrapolated to none. r²SCAN+rVV10 relaxed the slabs at a cutoff of 570 eV with the Γ point. rev-vdW-DF2, RPBE-D3, HSE06-D3 and ωB97M-V are self-consistent single points on those structures, at 510 eV (570 for ωB97M-V). D3 is the dftd3 library's, with zero damping for RPBE and Becke–Johnson damping for HSE06. The free adsorbate is in a box, at Γ. The DFT code's cutoffs are the middle of a smooth edge, and its single points have its search for lower electronic states. The slab's runs have no spin, and that with the adsorbate was tested for a magnetic state.", "slab": "The slab was cut from the bulk crystal, with two sheets of tetrahedra. Its lowest layers are held at the bulk's places, and their cut bonds are capped with H. Its top was annealed with the learned potential PET-MAD-S 1.6, and r²SCAN+rVV10 then chose among several forms. Its cell has 64 O, 32 Si and 16 H, and one adsorbate on one side, which is 0.61 per nm².", "search": "The learned potential PET-MAD with D3 and another learned potential proposed poses from 208 starts and 48 further moves. DFT took a few steps in 10 trials, and went on to relax 4. The search was for the whole molecule, and didn't look for its reactions, whose products may lie much lower. Starts were put in contact, so a barrier may lie between the gas and a structure here.", "known_errors": "Against 14 measured energies of small molecules on hydroxylated silica, r²SCAN+rVV10 failed our check. It missed them by 0.51 eV on average (95% of their mean), mostly binding too strongly, and changes between like cases by 0.30 eV (326%). The other methods' errors in the energies were 83% in rev-vdW-DF2, 78% in RPBE-D3, 101% in HSE06-D3 and 93% in ωB97M-V. All but one of those cases set a powder against the best site of a small patch of glass, which has deep hollows and strained Si. They leave out additions across a Si–O bond, by a rule made after the first results. On quartz, the one crystal, r²SCAN+rVV10's error was 5%. None of those adsorbates had Cl or P. In 76 adsorptions of molecules on silicon and, less often, its oxide and nitride, mostly weak ones, the mean differences from our values corrected to CCSD(T) were 8% (0.05 eV) for r²SCAN+rVV10, 10% for rev-vdW-DF2, 12% for ωB97M-V, 15% for RPBE-D3 and 17% for HSE06-D3. In 70 random cases, two searches that were at least as thorough as this one differed by over 0.05 eV in five (by up to 1.2 eV, or about 50%), and in a sixth only one of them found a minimum with the molecule whole. So a lower structure is missed in a few per cent or more. In 25 cases, 1.3 to 2 times the area moved the energy by 0.02 eV on average (1%), and 0.19 at most. In 27 cases on nine crystalline faces, a slab half as thick again moved it by 0.01 eV on average (1%) and 0.08 at most, but on rutile TiO₂(110) the thickness moved it by up to 0.3 eV (12%).", "adsorption_energy_eV": {"r²SCAN+rVV10": -0.45, "rev-vdW-DF2": -0.41, "RPBE-D3": -0.38, "HSE06-D3": -0.55, "ωB97M-V": -0.48}, "agreement": "The 5 functionals agree on the sign. They span 0.17 eV, or 38% of r²SCAN+rVV10's value.", "in_r²SCAN+rVV10": {"geometry": {"about": "A bond here is a distance within 0.4 Å of the sum of two covalent radii, or 0.3 Å with H.", "binding": "No atom of it is within bonding distance of the surface. It accepts 1 hydrogen bond.", "hydrogen_bonds_ang": [{"surface O–H···Cl": 2.42}], "height_of_its_lowest_P_over_the_outermost_O_ang": 1.09, "its_most_changed_bonds_free_and_adsorbed_ang": {"P–Cl": [[2.055, 2.09], [2.056, 2.052], [2.055, 2.053]]}, "largest_move_in_the_slab_but_for_H_ang": {"O": 0.17}, "shortest_distance_to_its_periodic_images_ang": 9.9}, "parts_of_the_energy_eV": {"straining_the_slab": 0.04, "straining_the_adsorbate": 0.01, "joining_the_two_in_those_shapes": -0.5}, "rVV10's_term_within_the_whole_eV": -0.26, "bader_charges_e": {"net_on_the_adsorbate's_atoms": 0.02, "at_its_closest_bonds_before_and_after": {"surface H (which had bonds to 1 O)": [0.62, 0.62], "adsorbate Cl (which had bonds to 1 P)": [-0.55, -0.53]}}, "dipole_of_the_free_adsorbate_debye": 0.48, "shift_of_the_vacuum_level_on_adsorption_eV": -0.01, "vibrations": {"about": "Harmonic and unscaled. The slab is fixed. Modes against the surface are rough, and those under 100 cm⁻¹ aren't listed.", "free_per_cm": [505, 486, 486, 255, 183, 183], "adsorbed_per_cm": [501, 487, 451, 253, 187, 185], "change_of_zero_point_energy_on_adsorption_eV": 0.01}, "other_relaxed_structures": [{"binding": "No atom of it is within bonding distance of the surface, and it has no ordinary hydrogen bond.", "energy_from_the_same_zero_eV": -0.45}], "structure": {"about": "In Å, from the slab's nearest atom, with z along the outward normal.", "cell_ang": [[12.857, 0.0, 0.0], [-2.052, 12.692, 0.0], [0.0, 0.0, 29.0]], "adsorbate": ["P 3.27 1.14 0.52", "Cl 1.95 -0.22 1.41", "Cl 2.41 2.91 1.10", "Cl 4.83 1.00 1.84"], "nearest_atoms_of_the_slab": ["H 0.00 0.00 0.00", "O 5.20 3.15 -0.91", "O 3.45 2.15 -2.66", "O -0.70 0.39 -0.53", "H 6.10 3.11 -0.56", "O 0.94 1.99 -1.91", "O 3.04 -2.93 -0.60", "O 4.65 -1.21 -1.91", "Si 4.99 2.51 -2.40", "H 0.66 -3.17 -0.53", "H 2.40 6.32 -0.58"]}}, "orbital_levels_from_the_vacuum_eV": {"about": "A thin slab's edges differ from a thick crystal's, and may be those of either face. An empty level within 1.2 eV of the vacuum is left out.", "r²SCAN+rVV10": {"clean_slab_over_the_whole_zone": {"highest_filled": -8.31, "lowest_empty": -1.59}, "free_adsorbate": {"highest_filled": -7.31, "lowest_empty": -2.1}, "with_the_adsorbate_on_the_mesh": {"highest_filled": -7.4, "lowest_empty": -2.32, "shares_of_those_on_the_adsorbate": [0.94, 0.91]}}, "HSE06": {"clean_slab_over_the_whole_zone": {"highest_filled": -9.17, "lowest_empty": -1.4}, "free_adsorbate": {"highest_filled": -7.86, "lowest_empty": -1.83}, "with_the_adsorbate_on_the_mesh": {"highest_filled": -7.93, "lowest_empty": -1.98, "shares_of_those_on_the_adsorbate": [0.95, 0.9]}}}, "runs_below": "They are those on the slab with its adsorbate, and any that ran out of memory. The references' had like inputs, and are left out with their warnings. The first steps were stopped after six on purpose, which the DFT code can call a failure.", "run_times": ["relaxations with a learned potential, and not DFT (116 atoms): 31 s on one shared H100.", "search for poses with the learned potential PET-MAD-S 1.6.0 and D3 (116 atoms): 1,170 s on 16 vCPUs (AMD EPYC).", "r²SCAN+rVV10 first steps from several poses in the DFT code, 3 runs (116 atoms): 168 to 358 s each on 8 vCPUs (AMD EPYC).", "r²SCAN+rVV10 relaxation, 4 runs (116 atoms): 39 to 201 s each on 8 vCPUs (AMD EPYC).", "r²SCAN+rVV10 forces at displaced structures, for vibrations, in the DFT code (116 atoms): 839 s on 8 vCPUs (AMD EPYC).", "r²SCAN+rVV10 single point, 2 runs (116 atoms): 130 to 194 s each on 8 vCPUs (AMD EPYC).", "rev-vdW-DF2 and RPBE single points (116 atoms): 43 s on 8 vCPUs (AMD EPYC).", "HSE06 single point (116 atoms): 16 s on one H200.", "ωB97M-V single point (116 atoms): 25 s on one H200."]}